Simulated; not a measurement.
{"formula": "Hf2SnC", "space_group": "P6_3/mmc", "property": "relaxed structure and ground state", "method": {"name": "r²SCANh", "program": "dft", "in_general": "The crystal is relaxed with density functional theory in a plane-wave PAW code, using r²SCANh, a hybrid of r²SCAN with a tenth of exact exchange, with spin. DFT starts from a learned potential's guess (PET-MAD or PET-OMat) where that lies near the starting structure, and from the starting structure too where the guess goes far. A few collinear magnetic orders are tried wherever a moment survives, and the relaxation keeps the starting symmetry unless such an order lowers it. All this is at 0 K, for perfectly ordered crystals, without zero-point energy, spin–orbit coupling, a Hubbard U or long-range dispersion forces. Here r²SCAN relaxes each crystal first and searches its magnetic orders. r²SCANh then relaxes it again on a coarser k-mesh, and its energy is corrected to the usual mesh by the change that r²SCAN shows between the two. That leaves an error of about 2 meV per atom in an insulator, and up to 20 in a metal. Where both functionals give a crystal no moments and a gap of over 0.15 eV, and r²SCAN shows that the coarser mesh displaces its structure, that is corrected in the same way."}, "notes": ["r²SCANh began from r²SCAN's result, and ran on a coarser k-mesh. Its energy is corrected to the usual mesh by the change that r²SCAN shows between the two, which in a metal leaves it uncertain by 5 to 20 meV per atom."], "values": {"volume_Å3_per_atom": 17.26, "density_g_per_cm3": 11.73, "formation_energy_eV_per_atom": -0.849, "band_gap_eV": 0.0, "magnetic_order": "none"}, "structure": {"cell": {"a": 3.314, "c": 14.51}, "sites": [["Hf", "4f", "1/3", "2/3", 0.585], ["Sn", "2c", "1/3", "2/3", 0.25], ["C", "2a", 0, 0, 0]], "relaxed_in": "r²SCANh", "starting_structure": "a calculated one from the Materials Project", "before_relaxation": {"space_group": "P6_3/mmc", "cell": {"a": 3.327, "c": 14.416}, "sites": [["Hf", "4f", "1/3", "2/3", 0.5844], ["Sn", "2c", "1/3", "2/3", 0.25], ["C", "2a", 0, 0, 0]]}}, "notes_on_the_results": {"notes": ["Relaxed Hf₂SnC: space group P6_3/mmc, 8 atoms in the primitive cell, 17.26 Å³ per atom, 11.73 g/cm³", "Neighbours: Hf has 3 C at 2.28 Å, 3 Sn at 3.06 Å and 9 Hf (3 at 3.12 and 6 at 3.31 Å). Sn has 6 Hf at 3.06 Å and 6 Sn at 3.31 Å [anticuboctahedron]. C has 6 Hf at 2.28 Å [CHf₆ octahedron, angles 87 to 93°].", "Formation energy: −0.849 eV per atom, from hcp Hf (space group P6_3/mmc), grey Sn (space group Fd-3m) and graphite (space group P6_3/mmc).", "Magnetism: no moments. No lower state with moments came from a search in r²SCAN.", "r²SCAN had relaxed the crystal to 17.32 Å³ per atom.", "Band gap (r²SCANh): none, so it is a metal."]}, "run_times": {"this_calculation": ["r²SCAN single point, 7 runs (8 atoms): from 4 s (128 k-points) to 9 s (900 k-points) on 4 vCPUs (AMD EPYC), summing to 47 s.", "r²SCAN relaxation (8 atoms, 363 k-points, 5 steps): 8 s on 4 vCPUs (AMD EPYC).", "r²SCAN relaxation (8 atoms, 900 k-points, 5 steps): 7 s on 16 vCPUs (AMD EPYC).", "r²SCANh relaxation (8 atoms, 128 k-points, 5 steps): 6.8 min on 16 vCPUs (Intel Xeon).", "Together these used 1.9 vCPU-hours."]}}